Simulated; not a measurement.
{"formula": "LiTl4I5", "space_group": "R-3m", "property": "refractive index and optical absorption", "method": {"name": "r²SCAN with spin–orbit coupling, by independent particles, with the shift that would give HSE06's gap without the coupling, and without excitons, local fields or phonons", "program": "dft", "known_error": "In our tests it missed 15 measured gaps of compounds of Tl, Pb or Bi by 0.4 eV on average, mostly too low, and eight refractive indices were 4% too high."}, "notes": ["Each transition is smeared by 0.1 eV, which limits how well an onset is placed.", "In our tests on five halides of Tl or Pb, HSE06's gap with the coupling was 0.4 to 1.0 eV narrower than the measured one.", "The remaining notes are on the crystal's structure and ground state.", "Without spin–orbit coupling, the gap in r²SCAN+rVV10 of a halide of Tl or Pb is typically about 10% too narrow.", "With spin–orbit coupling a gap in r²SCAN+rVV10 is usually too narrow, so it needn't be nearer the real one than the gap without."], "values": {"refractive_index_at_long_wavelengths": 2.43, "electronic_permittivity": 5.91, "refractive_index_at_589_nm": 2.7, "refractive_index_at_589_nm_by_polarisation": {"across c": 2.64, "along c": 2.82}, "birefringence_at_long_wavelengths": 0.128, "birefringence_at_589_nm": 0.182, "abbe_number": null, "onset_of_direct_absorption_at_1_per_μm_eV": 2.43, "onset_above_band_gap_eV": 0.55, "onset_of_direct_absorption_at_10_per_μm_eV": 3.09, "direct_absorption_at_589_nm_per_μm": 0, "efficiency_of_an_ideal_solar_cell_0.5_μm_thick_by_direct_absorption_percent": 10.4}, "structure": {"cell": {"a": 4.669, "c": 61.528}, "sites": [["Li", "3a", 0, 0, 0], ["Tl", "6c", 0, 0, 0.2018], ["Tl", "6c", 0, 0, 0.3947], ["I", "3b", 0, 0, 0.5], ["I", "6c", 0, 0, 0.0965], ["I", "6c", 0, 0, 0.3077]], "relaxed_in": "r²SCAN+rVV10", "starting_structure": "a calculated one from the Alexandria database"}, "ground_state": {"method": "r²SCAN+rVV10", "program": "dft", "energy_above_hull_meV_per_atom": 34, "magnetic_order": "none"}, "notes_on_the_results": {"notes": ["Every transition is moved up by 0.21 eV, which without the coupling would make the least direct gap 2.74 eV, as in HSE06. The coupling narrows r²SCAN's least direct gap by 0.38 eV, to 2.15 eV, which the shift makes 2.35 eV. It narrows r²SCAN's band gap by 0.32 eV, and the same change turns the 2.20 eV in HSE06 into 1.88 eV.", "The polarisations' onsets lie close together: their spread, from where one reaches 1 per μm to where all do, is 0.01 eV.", "Up to 9 eV, the mean ε₂, smoothed by 0.1 eV, has peaks of 10 at 4.4 eV and 4.4 at 7.8 eV.", "The mean index rises by 0.3555 from 656 to 486 nm, for an Abbe number of 4.8, which doesn't count, since the crystal absorbs at or near those wavelengths.", "Sunlight (AM1.5G) offers 17.5 mA/cm² above the band gap of 1.88 eV, of which a film 500 nm thick on a mirror, with no reflection at its front, absorbs 7.3 by direct transitions. With only the radiative loss of a perfect absorber with that gap, a film's efficiency would be 10.4%. With so indirect a gap a real film also absorbs with a phonon's help, as silicon does, and could be far more efficient.", "Without the coupling, by the same functional and shift, absorption would reach 1 per μm at 2.83 eV, which is 0.63 eV above its band gap of 2.20 eV; the index at 589 nm would be 2.54; a film's efficiency would be 5.1%."]}, "run_times": {"this_property": ["r²SCAN single point, 2 runs (10 atoms): 10 s (25 k-points) and 18 s (121 k-points) on 4 vCPUs (Intel Xeon).", "r²SCAN single point with band energies, 3 runs (10 atoms, 25 k-points): from 21 s (bands at 27 k-points) to 28 s (bands at 40 k-points) on 4 vCPUs (Intel Xeon), summing to 72 s.", "HSE06 single point with band energies (10 atoms, 25 k-points, bands at 3 k-points): 36 s on 16 vCPUs (Intel Xeon).", "r²SCAN+SOC single point with band energies (10 atoms, 25 k-points, with a search for the band edges over many further k-points): 15 s on 16 vCPUs (Intel Xeon).", "r²SCAN+SOC single point with independent-particle optics (10 atoms, 49 k-points, 3,136-point k-mesh for the optics, 272 bands): 19 min on 16 vCPUs (Intel Xeon).", "r²SCAN single point with independent-particle optics (10 atoms, 49 k-points, 3,136-point k-mesh for the optics, 136 bands): 2.0 min on 16 vCPUs (Intel Xeon).", "r²SCAN single point with independent-particle optics (10 atoms, 49 k-points, 136 bands, k·p interpolation between the k-points): 1.9 min on 4 vCPUs (Intel Xeon).", "Together these used 6.2 vCPU-hours."]}}